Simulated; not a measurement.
{"formula": "LaTaSe3", "space_group": "C2/m", "property": "optical response and colour of a metal", "method": {"name": "r²SCAN", "program": "dft", "known_error": "In our tests on 21 metals, its reflectance near 633 nm missed the measured one by 4 percentage points in the median, but by 19 to 28 in copper, TiN and AuAl₂, and in an earlier test by 38 in VN."}, "notes": ["The spectrum is that of independent particles, without local fields or spin–orbit coupling. The free electrons' damping isn't calculated, but taken as 0.1 eV. The transitions between bands are smeared by 0.1 eV, and their lifetimes, which would smooth peaks and dips, are left out.", "A reflectance is a flat surface's at normal incidence, and the colour is that of its mirror reflection in daylight. They and ε are means over polarisations. The film is free-standing and has that mean ε, and the sunlight is AM1.5G. The sphere is far smaller than the wavelength, and a value for a range is a mean over photon energy.", "r²SCAN misplaces the f levels of La, so the transitions from or to them are unreliable.", "The lowest plasmon is taken as the first energy at which ε₁ rises through zero with an ε₂ under 2, or under 5 if that zero is sharp. The strongest peak of energy loss can lie far higher. Over 8 eV ε₁ often grazes zero, so the plasmon can be many eV wide, and another zero could have counted. Its energy hasn't been tested against measurement."], "structure": {"cell": {"a": 15.09, "b": 3.819, "c": 8.493, "beta": 93.66}, "sites": [["La", "4i", 0.1031, 0, 0.396], ["Ta", "4i", 0.2933, 0, 0.1167], ["Se", "4i", 0.1252, 0, 0.0245], ["Se", "4i", 0.2484, 0, 0.6747], ["Se", "4i", 0.4437, 0, 0.3266]], "relaxed_in": "r²SCAN", "starting_structure": "a calculated one from the Alexandria database"}, "values": {"unscreened_plasma_energy_of_free_electrons_eV": 1.92, "least_unscreened_plasma_energy_over_polarisations_eV": 0.86, "polarisation_of_plasmon_and_onset": "in the direction in which the crystal conducts best", "lowest_plasmon_eV": 16.88, "interband_onset_eV": null, "reflectance_percent": {"450 nm": 31, "550 nm": 31, "633 nm": 30, "650 nm": 29}, "permittivity_at_633_nm": {"ε1": 10, "ε2": 3.7}, "interband_ε2": {"0.5 eV": 4.1, "0.75 eV": 3.1, "1 eV": 3.4, "1.25 eV": 2.8, "1.5 eV": 2.6, "2 eV": 3.8, "3 eV": 7.1, "5 eV": 11}, "colour_CIELAB": {"L*": 63, "a*": -2, "b*": -1, "C*": 2}, "sunlight_absorbed_by_an_opaque_piece_percent": 70, "daylight_through_a_10_nm_film_percent": 53, "width_of_hyperbolic_range_eV": 0.38, "absorption_of_a_small_sphere_in_water_um2_per_um3": {"400 to 700 nm": 6.5, "700 to 1350 nm": 3.9}, "mean_interband_ε2_from_800_to_2500_nm": 3.1}, "ground_state": {"method": "r²SCAN", "program": "dft", "energy_above_hull_meV_per_atom": 88, "magnetic_order": "none"}, "notes_on_the_results": {"notes": ["The free electrons' plasma energy is 1.92 eV (2.7 along b, 1.7 at 38° from a and 0.9 at 41° from c). The plasmon is given for light polarised in the direction in which the crystal conducts best. That polarisation's ε₁ first rises through zero at 0.86 eV, but with an ε₂ of 6.4 that is too damped to count as a plasmon. The lowest zero that is sharp, or has little loss, is the plasmon at 16.88 eV.", "Up to 8 eV, the mean ε₂ of the transitions between bands has a local peak of 12 at 5.4 eV. For light polarised in the direction in which the crystal conducts best, the ε₂ of the transitions between bands is already over 1 at 0.3 eV, the lowest energy that is looked at, so no onset is given. A clear window, in which it stays under 1 just above the plasmon, is looked for only where the plasmon lies under 5 eV.", "At 633 nm, depending on the polarisation, the reflectance runs from 26 to 34%, a contrast of 7 points by the unrounded values.", "Between 0.5 and 5 eV, a small sphere of it in water absorbs with its most prominent peak at 0.74 eV, where its cross-section for each volume is 6.5 μm² per μm³ and ε is −3.7 + 5.4i for the polarisation that absorbs most. By 5 eV that cross-section has risen further, to 30. The sphere's plasmon needs ε₁ near −3.5 and a small ε₂.", "From 0.33 eV to 0.71 eV the crystal is hyperbolic: ε₁ is negative for one polarisation and positive for another, and in both larger in size than ε₂. The loss matters least at 0.52 eV, where ε is −24 + 8.9i along b and 7.8 + 2.4i at 36° from c. Its lower end is set by the positive ε₁, and just beyond it ε is 4.5 + 4.5i at 36° from c. Its upper end is set by the negative ε₁, and just beyond it ε is −4.7 + 5.3i along b."]}, "run_times": {"this_property": ["r²SCAN single point with independent-particle optics (10 atoms, 240 k-points, 175 bands, k·p interpolation between the k-points): 3.8 min on 4 vCPUs (Intel Xeon)."]}}